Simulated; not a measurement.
{"formula": "V12PtSi3", "space_group": "Pmmm", "property": "plasma frequency and Fermi velocity", "method": {"name": "r²SCAN", "program": "The DFT code and BoltzTraP2 26.3.1", "known_error": "In our tests on 28 metals, its plasma frequencies missed the measured ones by 13% in the median and were mostly too high, most of all in the magnets Fe and FeSn, at 1.7 and 2.6 times the measured."}, "notes": ["BoltzTraP2 interpolated the bands from 1160 irreducible k-points. The sums over the Fermi surface are at 300 K, without spin–orbit coupling. The plasma frequency is Drude's, unscreened. All electrons are taken to have one mean free path λ, which isn't calculated. Correlations that make electrons heavier are left out."], "structure": {"cell": {"a": 4.706, "b": 4.704, "c": 9.406}, "sites": [["V", "2m", 0, 0.2477, 0], ["V", "2n", 0, 0.2494, 0.5], ["V", "2s", 0.5, 0, 0.1218], ["V", "2s", 0.5, 0, 0.3698], ["V", "4x", 0.2469, 0.5, 0.2546], ["Pt", "1f", 0.5, 0.5, 0], ["Si", "1h", 0.5, 0.5, 0.5], ["Si", "2q", 0, 0, 0.2523]], "relaxed_in": "r²SCAN", "starting_structure": "a calculated one from the Alexandria database"}, "values": {"plasma_frequency_eV": 2.34, "rms_fermi_velocity_1e5_m_per_s": 1.68, "resistivity_times_mean_free_path_1e-16_ohm_m2": 17.1, "lowest_plasma_frequency_eV": 2.24, "highest_plasma_frequency_eV": 2.44, "resistivity_times_mean_free_path_along_best_axis_1e-16_ohm_m2": 16.8, "resistivity_times_mean_free_path_along_worst_axis_1e-16_ohm_m2": 17.5}, "ground_state": {"method": "r²SCAN", "program": "dft", "energy_above_hull_meV_per_atom": 0, "magnetic_order": "none"}, "notes_on_the_results": {"notes": ["The plasma frequency is 2.44 eV along a, 2.33 along c and 2.24 along b, with a root mean square of 2.34. On their own k-mesh, these sums have 0.97 states per eV and atom at the Fermi level.", "The resistivity times λ is 16.8 × 10⁻¹⁶ Ω m² along a, 17.1 along b and 17.5 along c, with a harmonic mean of 17.1."]}, "run_times": {"this_property": ["r²SCAN single point with band energies, 8 runs (16 atoms, 216 k-points): from 12 s (bands at 80 k-points) to 35 s (bands at 580 k-points) on 16 vCPUs (AMD EPYC), summing to 3.7 min.", "BoltzTraP2, band interpolation and Boltzmann transport, 4 runs (16 atoms, 14 bands): from 4 s (80 irreducible k-points) to 11 s (1,160 irreducible k-points) on 4 vCPUs (AMD EPYC), summing to 25 s.", "Together these used 60 vCPU-minutes."]}}